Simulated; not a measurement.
{"molecule": "SbH2Br", "what": "The cross section and rate for the ionisation of bromodihydridoantimony by electrons, with its polarisability, in the gas", "formula": "H2BrSb", "about": "Each species is calculated as one molecule in vacuum, in its lowest form found. Molecules are chosen to fill series, and some have never been made.", "series": ["The ions of MH2Br, in the gas", "The ions of SbBrX2, in the gas", "The ions of SbH2X, in the gas", "The ions of SbHₙBr, in the gas", "The ions of SbH₃₋ₙBrₙ, in the gas"], "method": {"structure": "The lowest form found of the neutral, a singlet, from starts that the learned potential OrbMol-v2 proposed. It was relaxed in ωB97X-D3(BJ), in PySCF.", "cross_section": "The binary-encounter-Bethe (BEB) model of Kim and Rudd (Phys. Rev. A 50, 3954), a formula with no fitted constant, on the binding and kinetic energies of Hartree–Fock orbitals from PySCF 2.15.1. Those are in def2-TZVP. The level with the largest share (92%) of the orbital that ωB97X-D3(BJ)'s ion lacks is moved to ωB97M-V's vertical ionisation energy, as is any that lies above that, and the others keep Hartree–Fock's energies, which are often too deep. The rates depend strongly on those levels, so they're rougher than the peak. It's the total over all the ions that a collision gives, but leaves out excitation followed by autoionisation. Orbitals of like energies are listed together. Atoms beyond Ne have that basis uncontracted, and SBKJC core potentials, after Huo and Kim (Chem. Phys. Lett. 319, 576). Ionisation from those cores is left out.", "on_G₀W₀'s_levels": "The same sum, on ωB97X-D3(BJ)'s orbitals in that basis, with their binding energies from PySCF's G₀W₀ (density-fitted, by analytic continuation), and with no level moved. Each estimates a band of the photoelectron spectrum, without spin–orbit coupling, though beyond about 20 eV a real band often breaks up into satellites. Levels that DFT puts deeper than 40 eV only keep DFT's energies, and are marked so. A level's make-up is Löwdin's, in the free atoms' orbitals.", "dipole_and_polarisability": "ωB97M-V without its VV10 term, in PySCF, with all electrons in x2c-TZVPPall and diffuse functions. The polarisability is the electronic part alone, from the dipole in small static fields."}, "checks_against_measurements": ["On 13 measured peak cross sections of main-group molecules (etchants, CO2 and halides of Si, Ga, Ge and Sn), BEB on Hartree–Fock's levels is off by a mean of 1.54 Å² (20.6%), and it misses the limits that were set beforehand (20% in values, 50% in their differences, and 85% of those with the right sign). Its mean signed error is -9.8%, and its largest is 3.71 Å². Its differences between related molecules are 38% off, and 10 of the 11 that are clearly not zero have the right sign. On those 13, BEB on G₀W₀'s levels is off by 22.7%, and misses the limits too. On 7 more (alcohols, oxides of nitrogen and C2H2), which are too few to judge, the two are off by 12.5% and 20.6%, or 16.1% and 19.5% with a rough value for SiMe4.", "The rates, and the cross sections away from the peak, aren't checked.", "On 240 measured photoelectron bands up to 20 eV, of 50 small closed-shell molecules with no metal (matched in order), G₀W₀ is off by a mean of 0.24 eV (1.6%) and at most 1.0 eV, which passes the limit of 3% that was set beforehand. On 58 measured first bands of closed shells, many with heavy atoms, G₀W₀ is off by a mean of 0.15 eV (1.3%) and at most 0.5 eV, which passes the limit of 3% that was set beforehand. Radicals' aren't checked.", "On 16 measured polarisabilities (of hydrides, halides, three metallocenes and OsO4), ωB97M-V is off by a mean of 0.31 Å³ (3.6%), which passes the limit of 6% that was set beforehand, as do its trends. It had no case like this one, so this counts as unchecked."], "vertical_ionisation_energy_eV": {"ωB97M-V": 9.7, "PBE0-D3(BJ)": 9.56, "r²SCAN-D4": 9.51, "B2GP-PLYP-D3(BJ)": 9.63, "CCSD(T)": 9.68}, "Hartree–Fock_orbitals_[binding_eV,kinetic_eV,electrons]": [[9.8, 14.2, 2, "moved to the ionisation energy"], [11.1, 17.8, 2], [11.7, 15.7, 2], [13.0, 15.0, 2], [13.5, 12.7, 2], [20.4, 9.2, 2], [27.8, 12.4, 2]], "BEB_cross_section_Å²": {"10 eV": 0.0633, "12 eV": 0.668, "15 eV": 2.37, "20 eV": 4.9, "30 eV": 7.8, "50 eV": 9.47, "70 eV": 9.38, "100 eV": 8.61, "200 eV": 6.27, "500 eV": 3.44, "1000 eV": 2.03}, "its_peak": {"eV": 56, "Å²": 9.53}, "BEB_rate_coefficient_for_Maxwellian_electrons_m³_per_s": {"kT = 2 eV": {"value": 3.7e-16, "with_the_methods'_highest_and_lowest_ionisation_energies": [3.7e-16, 4e-16]}, "kT = 3 eV": {"value": 2.9e-15, "with_the_methods'_highest_and_lowest_ionisation_energies": [2.9e-15, 3.1e-15]}, "kT = 5 eV": {"value": 1.8e-14, "with_the_methods'_highest_and_lowest_ionisation_energies": [1.8e-14, 1.8e-14]}, "kT = 10 eV": {"value": 8.1e-14, "with_the_methods'_highest_and_lowest_ionisation_energies": [8.1e-14, 8.2e-14]}}, "on_G₀W₀'s_levels": {"G₀W₀_levels_[binding_eV,kinetic_eV,electrons,make-up]": [[9.8, 15.2, 2, "41% Br 4p, 35% Sb 5p"], [10.6, 18.0, 2, "87% Br 4p"], [11.3, 15.1, 2, "70% Br 4p, 23% Sb 5p"], [12.5, 15.1, 2, "54% Br 4p, 27% Sb 5p"], [12.9, 12.7, 2, "47% H 1s, 39% Sb 5p"], [18.6, 9.4, 2, "58% Sb 5s, 26% H 1s"], [24.0, 12.5, 2, "86% Br 4s"]], "BEB_cross_section_Å²": {"10 eV": 0.0495, "12 eV": 0.79, "15 eV": 2.7, "20 eV": 5.38, "30 eV": 8.49, "50 eV": 10.2, "70 eV": 10.0, "100 eV": 9.16, "200 eV": 6.63, "500 eV": 3.62, "1000 eV": 2.13}, "its_peak": {"eV": 56, "Å²": 10.2}, "BEB_rate_coefficient_for_Maxwellian_electrons_m³_per_s": {"kT = 2 eV": 4.2e-16, "kT = 3 eV": 3.3e-15, "kT = 5 eV": 1.9e-14, "kT = 10 eV": 8.8e-14}, "agreement": "Its first level, at 9.75 eV, is within 1% of ωB97M-V's vertical ionisation energy without its spin–orbit shift. Its peak is 7% above that on Hartree–Fock's levels, and its rate at kT = 3 eV is 12% above theirs."}, "in_ωB97M-V": {"dipole_moment_D": 2.24, "mean_polarisability_Å³": 9.85}, "atoms_in_ωB97X-D3(BJ)_Å": "Sb 0.000 0.000 0.000; H -0.397 1.051 1.278; H -0.828 -1.281 0.754; Br -1.941 0.681 -1.405", "run_times": ["ωB97X-D3(BJ) relaxations of a neutral species, with its vibrations, and its single points in four functionals and with spin–orbit coupling, and its ions at that structure, its Hartree–Fock orbitals and its dipole in small fields, in PySCF (4 atoms): 119 s on 4 vCPUs (AMD EPYC).", "ωB97X-D3(BJ) single points of a neutral and its cation, with the neutral's Hartree–Fock orbitals and G0W0 levels, in PySCF (4 atoms): 27 s on 4 vCPUs (AMD EPYC)."]}